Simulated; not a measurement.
{"formula": "ZnAlBS4", "space_group": "I-4", "property": "effective masses", "method": {"name": "r²SCAN without spin–orbit coupling or phonons, as the bare bands' conductivity masses, averaged over each edge's carriers at 300 K", "program": "The DFT code and BoltzTraP2 26.3.1", "known_error": "In our tests against HSE06 with spin–orbit coupling, r²SCAN's mean masses were 8% off for the electrons of 12 semiconductors and 13% off for the holes of nine, which were mostly too light."}, "notes": ["A carrier's mass is the harmonic mean over directions.", "The distance to the next band is the least at one k-point, among the states within 0.1 eV of the edge.", "Coordinates of k are in the reciprocal axes of the conventional cell.", "The remaining notes are on the crystal's structure and ground state.", "The gap in r²SCAN is typically 20 to 30% too narrow, by our tests."], "structure": {"cell": {"a": 5.352, "c": 9.155}, "sites": [["Zn", "2a", 0, 0, 0], ["Al", "2b", 0, 0, 0.5], ["B", "2c", 0, 0.5, 0.25], ["S", "8g", 0.213, 0.2765, 0.36]], "relaxed_in": "r²SCAN", "starting_structure": "a calculated one, made by putting other elements into a structure from the Materials Project or the Crystallography Open Database and relaxing it with the learned potential PET-OMat"}, "values": {"electron_mass_mₑ": 0.52, "electron_masses_by_direction_mₑ": {"in the ab plane": 0.52, "along c": 0.51}, "electron_density_of_states_mass_mₑ": 0.52, "effective_density_of_conduction_states_at_300_K_per_cm3": 9.4e+18, "conduction_bottom_at": "Γ", "distance_to_the_next_conduction_band_eV": 0.3, "hole_mass_mₑ": 1.5, "hole_masses_by_direction_mₑ": {"in the ab plane": 1.3, "along c": 2.0}, "hole_density_of_states_mass_mₑ": 3.8, "effective_density_of_valence_states_at_300_K_per_cm3": 1.9e+20, "valence_top_at": "near k = (0.54, 0.05, 0)", "distance_to_the_next_valence_band_eV": 0.22}, "ground_state": {"method": "r²SCAN", "program": "dft", "energy_above_hull_meV_per_atom": 28, "magnetic_order": "none"}, "run_times": {"this_property": ["r²SCAN single point with band energies, 3 runs (7 atoms, 75 k-points): from 4 s (bands at 1 k-point) to 23 s (bands at 251 k-points) on 4 vCPUs (AMD EPYC), summing to 37 s.", "r²SCAN single point with band energies, 3 runs (7 atoms, 75 k-points): from 7 s to 14 s (both of those: bands at 320 k-points) on 16 vCPUs (AMD EPYC), summing to 30 s.", "BoltzTraP2, band interpolation and Boltzmann transport (7 atoms, 5 bands, 565 irreducible k-points): 8 s on 4 vCPUs (Intel Xeon).", "Together these used 11 vCPU-minutes."]}}